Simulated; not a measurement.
{"formula": "TiFeRuSi", "space_group": "F-43m", "property": "point defect", "of": {"defect": "Si vacancy"}, "method": {"name": "r²SCAN supercell at one k-point, searched from several starting structures in PBEsol, corrected for its size, and set against HSE06's band edges", "program": "VASP 6.6.1, with our DFT code for the band edges and the permittivity, and pydefect 0.10.1 for the correction"}, "notes": ["Charges from +2 to −4 were calculated, in a supercell of 64 atoms whose images lie 10.1 Å apart. There, at one mean-value k-point, away from Γ, VASP relaxed ten defect structures with PBEsol, and then, with r²SCAN, the best at each charge that the defect held. A relaxation stops, often at its first step in the second functional, once it is predicted to gain under 4 meV more in the first or 8 meV in the second, and that gain is counted. One that runs out of steps may have up to 50 meV left. The size correction (after Kumagai and Oba) uses a static permittivity of 52.", "HSE06 may make the gap of a non-magnetic compound of Fe far too wide, as it does pyrite's by over 1 eV, so levels may lie nearer one edge or both than is given. The edges' error also passes into the formation energies of charged states, and of those with a shallow or localised carrier.", "The remaining notes are on the crystal's structure and ground state.", "r²SCAN puts the magnetic metals Cr, Fe and Co too low in energy beside many of their compounds, so one that has been made can seem unstable, most of all where that element is among its competing phases.", "In an intermetallic compound, boride, carbide or silicide of a transition metal, the gap in r²SCAN can be too wide as well as too narrow."], "caution": "Some of these results are doubtful; see the notes after them.", "values": {"host_band_gap_eV": 1.37, "stable_charges": [-3, -4], "further_charges_may_be_stable": true, "transition_levels": [{"charges": "-3/-4", "above_valence_band_eV": null, "below_conduction_band_eV": null}], "formation_energy_with_fermi_level_at_valence_band_top_eV": {"-3": null, "-4": 5.59}, "formation_energy_with_fermi_level_in_mid_gap_eV": 2.85, "growth_for_these_energies": {"favours_the_defect": "most", "chemical_potentials_from_elements_at_0_K_eV": {"Si": -1.29}, "in_equilibrium_with": ["the phases into which the crystal would decompose, in its place", "elemental Fe", "solid Fe₂TiSi from the Materials Project", "solid Ti₂Fe₃Si (structure by analogy)"]}, "opposite_growth": {"chemical_potentials_from_elements_at_0_K_eV": {"Si": -0.45}, "in_equilibrium_with": ["the phases into which the crystal would decompose, in its place", "solid Fe₂TiSi from the Materials Project", "solid TiFe₄Si₃ (structure by analogy)", "solid TiFeSi from the Materials Project"], "adds_to_formation_energy_eV": 0.84}}, "structure": {"cell": {"a": 5.821}, "sites": [["Ti", "4a", 0, 0, 0], ["Fe", "4c", 0.25, 0.25, 0.25], ["Ru", "4d", 0.75, 0.75, 0.75], ["Si", "4b", 0.5, 0.5, 0.5]], "relaxed_in": "r²SCAN", "starting_structure": "a calculated one from the Open Quantum Materials Database"}, "ground_state": {"method": "r²SCAN", "program": "our DFT code", "energy_above_hull_meV_per_atom": 39, "magnetic_order": "none"}, "notes_on_the_results": {"notes": ["Aligned by the mean electrostatic potential, HSE06's valence-band top lies 0.40 eV below r²SCAN's, and its conduction-band bottom 0.37 eV above r²SCAN's, whose gap is 0.61 eV with the supercell's settings. Unless it is said below, a deep level stays put while those edges move, so its depth changes by that edge's shift.", "The level (−3/−4) isn't settled: at a charge of −3, its hole might trap itself in so polar a crystal, and no distortion that would trap it was calculated. It isn't known whether the defect can turn positive.", "At a charge of −4, its 4 nearest Fe (at first 2.52 Å away) move about 0.05 Å outwards, its 4 nearest Ru (at first 2.52 Å away) move by under 0.05 Å on average, and its 6 nearest Ti (at first 2.91 Å away) move about 0.05 Å inwards.", "These energies put the crystal 39 meV per atom above its competing phases of other formulas, so it is taken as level with them, which narrows the chemical potentials' range or fixes them.", "These further numbers aren't settled. With a calculated band mass of 0.43 free-electron masses, a hydrogen-like model would bind the hole at a charge of −3 by roughly 0.035 eV.", "Whether a charge more positive than −3 is stable isn't known, since that turns on an energy that this method can't give.", "These numbers aren't settled, and are only for information. With the Fermi level at the valence-band top, the formation energy came out at 5.53 eV or less at a charge of 0, 5.53 eV or less at −1, 5.54 eV or less at −2 and 5.56 eV or less at −3. A bound isn't a run's energy, but that of the next charge with a weakly bound carrier added."], "on_the_method": {"known_error": "This sort of defect wasn't checked systematically, but donors' levels deeper than 0.1 eV were 0.4 eV from measured ones on average, and anion vacancies' 0.6 eV; formation energies were 0.5 eV off for Schottky and Frenkel pairs, nearly all in halides, and a like calculation of neutral oxygen vacancies was 0.8 eV off."}}, "run_times": {"this_property": ["Our DFT code, r²SCAN single point (4 atoms, 6×6×6 k-mesh): 5 s on 4 vCPUs (AMD EPYC).", "Our DFT code, HSE06 single point with band energies (4 atoms, 7×7×7 k-mesh, bands at 2 k-points): 20 s on 16 vCPUs (AMD EPYC).", "Our DFT code, r²SCAN single point with band energies (4 atoms, 7×7×7 k-mesh, bands at 4 k-points): 5 s on 4 vCPUs (AMD EPYC).", "Our DFT code, r²SCAN DFPT Γ-point phonons, permittivity and Born charges with their ground state (4 atoms, 9×9×9 k-mesh, further k-points of its own for the field's response): 31 s on 4 vCPUs (AMD EPYC).", "pydefect, finite-size charge corrections, 9 runs: 2 to 3 s each on 4 vCPUs, summing to 19 s.", "Its runs, timed or not, include those on the perfect crystal, and any on an element, but not those behind its hull of competing phases."]}}